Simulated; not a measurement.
{"formula": "SrNiRuO6", "space_group": "C2", "property": "surface energy and band edges", "of": {"face": "(0 2 1)", "terminations": ["2 O, with Ru at 0.45 Å beneath it as cut", "O, with O at 0.09 Å and Ni at 0.52 Å beneath it as cut"]}, "method": {"name": "r²SCAN+U (U = 2.4 eV on Ni) on a slab, with HSE06 for the band edges that are marked so", "program": "dft", "known_error": "Magnets with a gap are untested, and on ten faces of other crystals ionisation energies were on average 0.8 eV too low in r²SCAN and 0.4 eV off in HSE06, and up to 1.7 and 1.1 too low. No slab in those tests had a U."}, "notes": ["The slab was started in the crystal's magnetic order, and no other was tried at the face.", "The band edges given are the crystal's own.", "The surface stress is rough: in our test on one face of a metal, it went from 0.8 to 1.9 N/m with the mesh and the thickness.", "The moments are sizes, for each element's outermost atoms, however deep those lie. Each is within a sphere whose radius is about 0.4 of its atom's shortest bond, so a change in that bond at the face changes the value by that alone.", "The cut breaks 5.8 Sr–O (2.48 to 2.55 Å), 2.9 Ni–O (1.86 Å) and 2.9 Ru–O (1.89 Å) bonds per nm², for the two new faces together.", "The slab's two sides differ, so its energy and stress are their means, and any pair of numbers is in the order of the terminations.", "With a U, the d or f electrons at a face may have several states, and no other was sought.", "The slab is bare and stoichiometric. A learned potential (PET-OMat) chose its cut and starting positions, from which r²SCAN+U relaxed it, with its middle held. A reconstruction may have been missed.", "The remaining notes are on the crystal's structure and ground state.", "r²SCAN+U can choose the wrong magnetic order, or give one to a crystal that really has none."], "caution": "Some of these results are doubtful; see the notes after them.", "structure": {"cell": {"a": 4.941, "b": 8.76, "c": 5.373, "beta": 91.28}, "sites": [["Sr", "2a", 0, 0, 0], ["Ni", "2b", 0, 0.3349, 0.5], ["Ru", "2b", 0, 0.6626, 0.5], ["O", "4c", 0.1197, 0.4965, 0.3062], ["O", "4c", 0.1898, 0.8134, 0.3028], ["O", "4c", 0.1877, 0.1983, 0.3045]], "relaxed_in": "r²SCAN+U (U = 2.4 eV on Ni)", "starting_structure": "a calculated one from the Alexandria database", "slab": {"atoms": 54, "thickness_A": 20.4, "surface_cell": {"a": 4.94, "b": 7.32, "gamma": 108.7}}}, "values": {"mean_surface_energy_J_per_m2": 0.74, "ionisation_energy_eV": [5.68, 5.99], "electron_affinity_eV": [5.48, 5.79], "ionisation_energy_hse06_eV": [6.56, 7.11], "electron_affinity_hse06_eV": [5.16, 5.7], "work_function_eV": [5.57, 5.89], "mean_tensile_surface_stress_averaged_over_directions_N_per_m": 0.2, "outer_atoms_move_out_from_slab_middle_A": [{"O": {"least": -0.03, "greatest": 0.56}}, {"O": -0.06}], "moment_within_spheres_of_topmost_atoms_μB": [{"Ru": 0.0}, {"Ru": 0.72}], "their_moment_within_spheres_in_the_crystal_μB": [{"Ru": 0.95}, {"Ru": 0.95}]}, "ground_state": {"method": "r²SCAN+U", "program": "dft", "energy_above_hull_meV_per_atom": 74, "magnetic_order": "ferromagnetic", "kind_of_order_is_decided_in_this_method": false}, "notes_on_the_results": {"notes": ["The slab has no gap. That may be because its faces have states of their own or charge passes between them, but also because its d or f electrons have filled other orbitals than in the crystal, so all its values are doubtful.", "The band edges in HSE06 rest on its gap for the crystal, of 1.40 eV. If this gap lies between the filled and the empty d levels of Ni, HSE06 may overstate it, since in pyrite it sets such levels over 1 eV farther apart than GW does (Zhang and Jiang, 2021, Front. Chem. 9, 747972).", "HSE06 was run on a mesh that is coarse for a slab with no gap, so its band edges are less sure.", "Another cut of this face gives 0.68 J/m², as the mean of its two sides.", "The remaining notes are on the crystal's structure and ground state.", "The magnetic order is undecided, since the lowest states are too close to rank with confidence.", "The crystal has moments on Ru, which has no U, and in our tests on such compounds so narrow a gap in r²SCAN+U was typically a seventh of HSE06's.", "The ground state leaves out spin–orbit coupling, which is strong on Ru, and can change or remove the moments, and with them the order and any gap."]}, "run_times": {"this_property": ["The learned potential PET-OMat, first guess at the structure, which DFT may not use (9 atoms): 8 s on 4 vCPUs (AMD EPYC).", "The learned potential PET-OMat, screening and relaxations of candidate slabs, 3 runs (at most 96 atoms): from 2.1 min (1 face) to 7.5 min (14 faces) on 16 vCPUs (Intel Xeon), summing to 12 min.", "r²SCAN+U single point, 22 runs (spin-polarised): from 30 s (18 atoms, 168 k-points) to 37 min (108 atoms, 48 k-points, cell with vacuum) on 16 vCPUs, summing to 3.2 h.", "r²SCAN+U single point (9 atoms, 240 k-points, spin-polarised): 93 s on 4 vCPUs (Intel Xeon).", "r²SCAN+U relaxation in a fixed cell, 11 runs (spin-polarised, cell with vacuum): from 51 s (54 atoms, 15 k-points, 5 steps) to 68 min (108 atoms, 20 k-points, 18 steps) on 16 vCPUs, summing to 2.7 h.", "HSE06 single point with band energies (9 atoms, 80 k-points, bands at 9 k-points, spin-polarised): 74 s on 16 vCPUs (Intel Xeon).", "r²SCAN+U single point with band energies, 2 runs (9 atoms, bands at 1 k-point, spin-polarised): 29 s (80 k-points) and 55 s (192 k-points) on 4 vCPUs (Intel Xeon).", "r²SCAN+U single point with band energies (54 atoms, 24 k-points, bands at 22 k-points, spin-polarised, cell with vacuum): 2.9 min on 16 vCPUs (Intel Xeon).", "HSE06 single point, 4 runs (spin-polarised, cell with vacuum): from 5.4 min (36 atoms, 8 k-points) to 13 min (72 atoms, 6 k-points) on 16 vCPUs (Intel Xeon), summing to 35 min.", "Together these used 108 vCPU-hours.", "These runs were for 4 cuts of its faces together."]}}